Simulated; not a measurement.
{"formula": "AgGaP2S6", "space_group": "C2", "property": "dielectric response", "method": {"name": "r²SCAN perturbation theory for the field, and r²SCAN+rVV10 finite displacements for the vibrations, at 0 K", "program": "dft", "known_error": "In our tests against measurements, in r²SCAN, electronic permittivities over 5, in transition metals' compounds, were typically 16% too high (12 crystals), and static ones under 20 in those compounds were 13% off (10, mostly measured at room temperature)."}, "notes": ["In our tests on crystals that have gaps under 1.5 eV and no Pb or Bi, the electronic permittivity was up to 40% off.", "The indices and the reflectance, at normal incidence, hold well below the gap and above the vibrations, and the polarisability is by Clausius and Mossotti's relation. A single permittivity is a mean over directions, and the single index and the reflectance follow from the mean electronic permittivity. The principal indices are listed lowest first, and the birefringence is their spread.", "Tensors have x along a and y in the plane of a and b, and a Born tensor is that of the atom at its site's listed position, with a row for each direction of the field. An element's sites are numbered in the structure's order.", "The listed frequencies are harmonic, at Γ and transverse, with each degenerate set given once. Stability away from Γ wasn't calculated.", "The static permittivity is for a cell that keeps its shape, so it leaves out any part from a piezoelectric strain.", "The remaining notes are on the crystal's structure and ground state.", "r²SCAN+rVV10 puts Cu's and Ag's filled d levels too high, so such a compound's gap is typically 0.6 to 1.1 eV too narrow, and can close."], "structure": {"cell": {"a": 6.043, "b": 10.476, "c": 6.781, "beta": 106.72}, "sites": [["Ag", "2a", 0, 0, 0], ["Ga", "2a", 0, 0.6658, 0], ["P", "4c", 0.0554, 0.3333, 0.1706], ["S", "4c", 0.2174, 0.5035, 0.2537], ["S", "4c", 0.2316, 0.6796, 0.7493], ["S", "4c", 0.2431, 0.3163, 0.7492]], "relaxed_in": "r²SCAN+rVV10", "starting_structure": "a calculated one, made by putting other elements into a structure from the Materials Project or the Crystallography Open Database and relaxing it with the learned potential PET-OMat"}, "values": {"static_permittivity": 12.5, "electronic_permittivity": 6.57, "ionic_permittivity": 5.9, "refractive_index": 2.56, "principal_refractive_indices": [2.126, 2.754, 2.756], "birefringence": 0.63, "reflectance_below_the_gap": 0.192, "electronic_polarisability_Å3_per_formula_unit": 31.9, "static_permittivity_tensor": [[16.2, 0, -0.01], [0, 16.1, 0], [-0.01, 0, 5.14]], "electronic_permittivity_tensor": [[7.59, 0, -0.04], [0, 7.59, 0], [-0.04, 0, 4.52]], "born_charges_e": [{"site": "Ag", "mean": 1.18, "tensor": [[1.43, 0, -0.01], [0, 1.42, 0], [0.01, 0, 0.7]]}, {"site": "Ga", "mean": 3.44, "tensor": [[4.16, 0, -0.02], [0, 4.17, 0], [0.01, 0, 2.0]]}, {"site": "P", "mean": 2.27, "tensor": [[3.06, -0.57, -0.03], [0.53, 3.07, 0], [-0.05, -0.03, 0.69]]}, {"site": "S1", "mean": -1.52, "tensor": [[-1.48, -0.29, -0.13], [-0.32, -2.45, 0.19], [-0.05, 0.07, -0.65]]}, {"site": "S2", "mean": -1.51, "tensor": [[-1.94, -0.6, 0.23], [-0.55, -1.97, -0.03], [0.11, -0.01, -0.63]]}, {"site": "S3", "mean": -1.55, "tensor": [[-2.44, 0.24, -0.06], [0.27, -1.44, 0.22], [-0.01, 0.11, -0.76]]}], "infrared_active_frequencies_cm-1": [36, 65, 67, 97, 97, 133, 138, 139, 180, 180, 183, 194, 218, 220, 256, 258, 260, 275, 275, 311, 373, 444, 547, 548, 549, 551, 553], "permittivity_that_each_adds": [0.03, 0.06, 0.05, 0.72, 0.65, 0.07, 1.55, 1.59, 0.01, 0.04, 0.07, 0.01, 0.01, 0.01, 0.14, 0.09, 0.04, 0.05, 0.04, 0.1, 0.0, 0.02, 0.03, 0.16, 0.03, 0.11, 0.21], "other_optical_frequencies_cm-1": [], "highest_polar_longitudinal_frequency_cm-1": 582}, "ground_state": {"method": "r²SCAN+rVV10", "program": "dft", "energy_above_hull_meV_per_atom": 18, "magnetic_order": "none"}, "notes_on_the_results": {"notes": ["Light that passes straight through the layers has indices of 2.754 and 2.756, which differ by 0.002.", "For a field straight across the layers the static permittivity is 5.14. Of the 5.90 that the ions add to the mean permittivity, 1.59 comes from the vibration at 139 cm⁻¹ (kinetic energy 65% Ga and 32% S), 1.55 from that at 138 cm⁻¹ (64% Ga and 33% S) and 0.72 from that at 97 cm⁻¹ (73% S and 13% Ag). The polar vibrations' mean frequency, weighted by what each adds and taken over inverse squares, is 131 cm⁻¹. That leaves out those under 67 cm⁻¹, which together add only 0.09.", "The lowest optical vibration's kinetic energy is 66% Ag, 16% Ga and 15% S, and the highest one's 62% P and 38% S.", "The remaining notes are on the crystal's structure and ground state.", "The crystal lies 18 meV per atom above another structure of this formula, one built by analogy with a form of AgGaP₂Se₆, in space group Pbca."]}, "run_times": {"this_property": ["r²SCAN+rVV10 finite-difference Γ-point phonons with their ground state (10 atoms, 80 k-points): 90 s on 16 vCPUs (Intel Xeon).", "r²SCAN DFPT permittivity and Born charges with their ground state (10 atoms, 80 k-points, further k-points of its own for the field's response): 40 s on 16 vCPUs (Intel Xeon).", "Together these used 35 vCPU-minutes."]}}